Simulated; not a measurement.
{"formula": "Fe2Co3", "space_group": "I4/mmm", "property": "magnetic moments under pressure", "method": {"name": "r²SCAN, from cells of slightly less and more volume with the shape and atoms relaxed, at 0 K", "program": "dft", "known_error": "In our tests of r²SCAN on three strongly magnetic metals, the net moment's fall with pressure was within 12% of the measured one in two of them, but three times too small in YFe₂, and in 29 crystals whose d ln m/d ln V was 1 or more, another meta-GGA found no magnetic order in half, and typically differed by a factor of two in the rest."}, "notes": ["The remaining notes are on the crystal's structure and ground state.", "r²SCAN can give a metal moments that are too large, or that the real one lacks, and can choose the wrong order."], "values": {"log_moment_slope_with_log_volume": 0.4, "hydrostatic_bulk_modulus_GPa": 202}, "structure": {"cell": {"a": 2.826, "c": 14.147}, "sites": [["Fe", "4e", 0, 0, 0.399], ["Co", "2a", 0, 0, 0], ["Co", "4e", 0, 0, 0.199]], "relaxed_in": "r²SCAN", "starting_structure": "a calculated one from the Alexandria database"}, "ground_state": {"method": "r²SCAN", "program": "dft", "energy_above_hull_meV_per_atom": 0, "magnetic_order": "ferromagnetic"}, "notes_on_the_results": {"notes": ["With 2% less and more volume (steps of 0.02 in ln V), and the shape and atoms relaxed, in the same magnetic order, the pressure changes by +4.21 and −3.87 GPa, which is a bulk modulus of 202 GPa. Each 1% of volume changes a by 0.34% and c by 0.33%.", "The integral of the spin density's size, which is 2.54 μB per atom, changes by −0.82% when squeezed and by +0.77% when stretched, so d ln m/d ln V is 0.40. The net moment changes by −0.074 and +0.065 μB per formula unit."]}, "run_times": {"this_property": ["r²SCAN relaxation in a fixed cell, 5 runs (5 atoms, 1,600 k-points, spin-polarised): from 11 s (1 step) to 28 s (4 steps) on 16 vCPUs (AMD EPYC), summing to 81 s."]}}